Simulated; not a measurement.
{"formula": "Fe3CrSb2(PO4)6", "space_group": "R3", "property": "effective masses", "method": {"name": "r²SCAN+U without spin–orbit coupling or phonons, as the bare bands' conductivity masses, averaged over each edge's carriers at 300 K", "program": "The DFT code and BoltzTraP2 26.3.1"}, "notes": ["A carrier's mass is the harmonic mean over directions.", "The distance to the next band is the least at one k-point, among the states within 0.1 eV of the edge.", "A density-of-states mass is that of one band with both spins which would hold as many carriers.", "The moments are held in their order, which a real crystal may have lost at 300 K. Another order, even of nearly the same energy, can halve or double a heavy mass.", "Values are capped at 50 mₑ. A heavier mass is only rough, and the interpolation's noise can make it far too light.", "These masses can depend strongly on the U, and with the same U two codes differed by a quarter in one of our tests. Real carriers in such a crystal may hop as small polarons, which are left out.", "Coordinates of k are in the reciprocal axes of the conventional cell.", "The remaining notes are on the crystal's structure and ground state.", "In our tests on oxides, the gap in r²SCAN with a U missed measured ones by 0.5 eV on average, and was about as often too wide as too narrow.", "r²SCAN+U can choose the wrong magnetic order, or give one to a crystal that really has none."], "caution": "Some of these results are doubtful; see the notes after them.", "values": {"electron_mass_mₑ": "over 50", "electron_masses_by_direction_mₑ": {"in the ab plane": "over 50", "along c": "over 50"}, "electron_density_of_states_mass_mₑ": 21, "effective_density_of_conduction_states_at_300_K_per_cm3": 2.4e+21, "conduction_bottom_at": "zone-boundary point k = (0, 0, 1.5)", "distance_to_the_next_conduction_band_of_its_spin_eV": 0.03, "distance_to_the_conduction_bottom_of_the_other_spin_eV": 0.03, "hole_mass_mₑ": 20, "hole_masses_by_direction_mₑ": {"in the ab plane": 18, "along c": 24}, "hole_density_of_states_mass_mₑ": 13, "effective_density_of_valence_states_at_300_K_per_cm3": 1.1e+21, "valence_top_at": "near k = (0.29, 0.14, 1.24)", "distance_to_the_next_valence_band_of_its_spin_eV": 0.0, "distance_to_the_valence_top_of_the_other_spin_eV": 0.48}, "structure": {"cell": {"a": 8.57, "c": 22.176}, "sites": [["Fe", "3a", 0, 0, 0], ["Fe", "3a", 0, 0, 0.1973], ["Fe", "3a", 0, 0, 0.4995], ["Cr", "3a", 0, 0, 0.6984], ["Sb", "3a", 0, 0, 0.3611], ["Sb", "3a", 0, 0, 0.8624], ["P", "9b", 0.0414, 0.6676, 0.7594], ["P", "9b", 0.0436, 0.3768, 0.2603], ["O", "9b", 0.0264, 0.2101, 0.5357], ["O", "9b", 0.0277, 0.8161, 0.0353], ["O", "9b", 0.0149, 0.1872, 0.2569], ["O", "9b", 0.0161, 0.8305, 0.756], ["O", "9b", 0.1396, 0.6742, 0.8167], ["O", "9b", 0.1423, 0.4677, 0.3175], ["O", "9b", 0.1768, 0.4846, 0.5952], ["O", "9b", 0.1741, 0.6869, 0.0945]], "relaxed_in": "r²SCAN+U (U = 2.5 eV on Fe and 1 eV on Cr)", "starting_structure": "a calculated one from the Materials Project"}, "ground_state": {"method": "r²SCAN+U", "program": "dft", "energy_above_hull_meV_per_atom": 41, "magnetic_order": "ferrimagnetic", "kind_of_order_is_decided_in_this_method": false}, "notes_on_the_results": {"notes": ["Electrons, whose edge lies at the zone-boundary point k = (0, 0, 1.5): 740 mₑ in the ab plane and 760 along c, with a harmonic mean of 750. Their density-of-states mass, that of one band with both spins which would hold as many carriers as all their valleys do, is 20.8 mₑ. At the edge's own wavevector, the next band of its spin lies 0.09 eV higher. Among the states within 0.1 eV of the edge, that vertical distance falls to about 0.03 eV. The other spin's edge lies about 0.03 eV higher.", "The remaining notes are on the crystal's structure and ground state.", "The magnetic order is undecided, since the lowest states are too close to rank with confidence."], "on_the_method": {"known_error": "We have no test on magnets or on bands as narrow as its electrons' and holes', whose masses depend strongly on the functional and the U, and whose real carriers often hop as small polarons."}}, "run_times": {"this_property": ["r²SCAN+U single point with band energies, 5 runs (36 atoms, 108 k-points, spin-polarised): from 42 s (bands at 1 k-point) to 6.4 min (bands at 320 k-points) on 16 vCPUs (AMD EPYC), summing to 17 min.", "BoltzTraP2, band interpolation and Boltzmann transport (36 atoms, 14 bands, 147 irreducible k-points): 6 s on 4 vCPUs (AMD EPYC).", "Together these used 4.5 vCPU-hours."]}}